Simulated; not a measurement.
{"material": "amorphous SiO₂/largely crystalline HfO₂ with an oxide layer of 75% Yb and 25% Mg", "family": "dipole layers between amorphous silica and largely crystalline hafnia", "design": {"dopant": "Mg", "codopant": "Yb", "share": 75}, "added_cations_1e14_per_cm2": {"Mg": 1.81, "Yb": 5.44}, "method": "Learned potentials made this structure. NEP89 quenched the two films, and PET-MAD relaxed them, and then, with every mass set to 25 u, melted the middle of the stack at 5000 K, held it at 3200 K for 4.5 ps, cooled it to 1400 K in 9 ps and then to 100 K, and relaxed it. r²SCAN in VASP at 420 eV (PAW, Γ point, dipole correction) then relaxed it for up to 12 steps, towards 0.12 eV/Å. Atoms tagged 0 stayed where the potentials put them, and those tagged 2 moved as one body. A threshold shift is the vacuum step of a blank, which is the same stack with a layer of HfO₂, less this stack's. The learned potential is poor for open 4f shells, so it melted Lu in place of Yb, and only the DFT relaxation tells the two apart. There Yb is trivalent, with its 4f electrons held in the core, so their levels are left out of the gap. Our DFT code has no PAW file of Eu, Gd or Yb with 4f in the core, so VASP calculated these cells. The undoped ones are our DFT code's.", "check_against_measurements": "This method missed its check: for six elements, differences between mean shifts were 0.32 V off, where 0.25 was allowed and predicting no change gives 0.44. That supports a large change's direction, and not its size. The other quantities are unchecked. No measured shift was compared for Yb.", "limits": "There is no silicon channel, gate metal or fixed charge, and the layer was put at the interface by hand. The potentials have no explicit long-range electrostatics. PET-MAD's energies favour large dipoles more than r²SCAN's do, so it probably exaggerates differences between layers. The slab's free faces can set its gap. The melt's height is fixed by an assumed volume for each oxide, which the added thickness mostly repeats.", "note": "This is one small glass. Its step scatters from glass to glass by 0.6 to 1.2 V, depending on the layer, so only the mean of many is a prediction. A state's shares are of its weight inside VASP's PAW spheres, and another division would give other shares.", "zero_of_the_shifts": "The blank only adds HfO₂ to HfO₂, which should shift nothing, yet its vacuum step lies 0.26 ± 0.05 V from that of the stack with no layer, for an unknown cause. So the zero of these shifts is unsure by about that much, and those from the blank were mostly more negative than the measured ones.", "threshold_shift_of_all_cells_V": {"mean": -0.277, "standard_error": 0.067, "cells": 126, "mean_from_the_stack_with_no_layer": -0.003}, "r2SCAN": {"vacuum_step_hafnia_less_silica_eV": -1.162, "slab_gap_eV": 3.893, "highest_filled_state_shares": {"O": 0.91, "Si": 0.0, "Hf": 0.04, "Yb": 0.04, "Mg": 0.01}, "lowest_empty_state_shares": {"O": 0.13, "Si": 0.0, "Hf": 0.86, "Yb": 0.01, "Mg": 0.0}, "threshold_shift_V": -0.841, "largest_force_left_eV_per_angstrom": 0.137, "dopants": {"Mg": {"effective_coordination_number": 4.41, "oxygen_bond_angstrom": 2.055, "share_of_its_oxygens_on_Si": 0.11, "share_of_its_oxygens_on_Hf": 0.89}, "Yb": {"effective_coordination_number": 5.65, "oxygen_bond_angstrom": 2.231, "share_of_its_oxygens_on_Si": 0.38, "share_of_its_oxygens_on_Hf": 0.79}}, "Si_O_Si_bridges": 42, "oxygens_on_one_Si": 12, "O_O_bonds": 0}, "structure_from_the_learned_potentials": {"cell_angstrom": [10.5, 10.5, 30.0], "elements": "O O Si O Si Si Si O O O O Si O O O O O O O Si O Si O Si O Si Si O O Si O Si O O O O O Si O O Si O Si Si O O Si O O O O Si Si O O O Si O Si O O O O O O O O Si O Si Si O Hf O O Hf O Hf O O Hf O Hf O O O O O Hf Hf O O Hf O O O O Hf O O Hf O O O O O O O Hf Hf O O O O Hf O Hf O Hf Hf O O Hf Hf Hf O O Hf O O Hf O Hf O O O O Hf O Hf O O O O Yb O O Yb Yb Yb O Mg O O O O O O O Yb Yb O Mg", "tags": "0111000110110110100101010110110110111100010001011111101100011000100111012211111112222121122112112121121111221221212222211222112122222111221121211111111111111111111", "positions_angstrom": [[1.367, 3.552, 9.42], [0.946, 5.054, 11.477], [6.95, 4.757, 9.906], [5.319, 9.744, 17.057], [2.68, 0.043, 7.625], [1.785, 3.06, 7.924], [7.221, 2.867, 6.309], [7.748, 4.427, 14.949], [8.693, 9.027, 11.271], [1.906, 1.447, 7.857], [6.288, 9.256, 11.989], [3.269, 8.027, 12.571], [5.672, 4.278, 9.012], [1.349, 0.939, 14.119], [5.04, 4.973, 13.441], [3.459, 10.0, 8.971], [2.457, 5.914, 16.027], [0.466, 3.497, 6.998], [2.461, 7.602, 8.95], [1.25, 2.47, 13.536], [6.526, 1.433, 5.907], [0.828, 6.355, 12.408], [8.234, 2.994, 7.661], [7.39, 9.935, 10.988], [9.153, 5.465, 6.931], [4.989, 4.395, 11.927], [8.422, 0.515, 16.255], [6.089, 9.77, 7.141], [7.466, 0.989, 11.337], [5.985, 8.694, 13.487], [8.081, 5.749, 9.249], [10.28, 9.053, 11.125], [1.58, 2.576, 11.947], [5.876, 3.805, 6.522], [0.307, 9.112, 14.558], [0.267, 7.601, 11.587], [6.062, 5.395, 11.139], [1.912, 3.853, 10.963], [10.291, 7.312, 8.244], [7.688, 7.738, 7.719], [4.943, 3.433, 7.832], [2.47, 9.368, 12.939], [8.811, 6.591, 8.052], [9.366, 3.856, 6.778], [3.839, 0.305, 6.477], [3.776, 8.213, 11.068], [5.399, 0.698, 6.874], [3.486, 4.282, 11.213], [8.023, 2.935, 13.028], [7.674, 6.634, 16.434], [10.389, 6.16, 13.701], [8.659, 3.031, 14.57], [7.23, 2.547, 11.721], [5.242, 8.067, 8.931], [7.751, 3.475, 10.484], [2.255, 3.365, 14.429], [3.756, 8.474, 9.503], [8.5, 3.417, 5.389], [6.584, 8.789, 8.309], [5.627, 2.885, 11.871], [10.282, 3.103, 13.918], [1.533, 9.385, 7.328], [3.312, 3.668, 7.622], [7.314, 9.8, 9.358], [2.351, 6.737, 12.868], [0.505, 9.265, 9.721], [5.182, 1.82, 8.064], [1.072, 9.989, 13.428], [8.207, 1.486, 14.989], [4.619, 10.376, 15.697], [1.046, 8.33, 8.507], [0.208, 10.259, 12.109], [8.534, 9.749, 23.077], [5.036, 0.684, 24.604], [1.801, 1.21, 17.561], [1.392, 6.205, 17.739], [3.69, 1.453, 20.1], [5.057, 5.444, 18.075], [8.461, 9.671, 20.961], [8.848, 7.124, 20.389], [1.934, 0.556, 19.5], [10.281, 5.617, 22.795], [1.529, 4.498, 23.081], [3.284, 0.361, 22.792], [3.282, 5.608, 22.786], [1.574, 4.691, 20.97], [10.284, 0.366, 22.784], [3.341, 6.424, 18.784], [0.167, 2.618, 17.814], [6.784, 7.084, 24.177], [1.532, 0.683, 24.605], [3.897, 3.784, 18.476], [6.678, 8.22, 17.187], [1.529, 3.125, 24.555], [8.225, 9.358, 16.089], [4.39, 1.427, 15.91], [5.028, 3.126, 24.559], [6.166, 5.655, 14.934], [3.281, 3.082, 22.599], [7.184, 9.337, 18.882], [6.898, 3.481, 20.276], [8.531, 5.936, 24.611], [9.949, 0.78, 16.792], [9.536, 3.44, 16.214], [10.184, 4.901, 18.593], [5.165, 9.154, 20.772], [10.282, 8.339, 22.598], [6.782, 8.338, 22.594], [6.995, 8.117, 20.478], [10.283, 7.087, 24.183], [5.033, 5.935, 24.6], [5.156, 4.528, 16.254], [10.284, 3.09, 22.597], [6.842, 4.474, 18.558], [3.284, 7.081, 24.174], [3.283, 8.334, 22.59], [10.284, 1.833, 24.179], [6.784, 0.365, 22.787], [6.784, 1.831, 24.182], [8.399, 0.646, 19.239], [9.122, 2.441, 19.156], [8.534, 0.683, 24.605], [1.533, 9.748, 23.076], [3.283, 1.831, 24.183], [10.221, 5.415, 20.442], [6.697, 1.496, 20.018], [8.532, 8.378, 24.55], [3.132, 3.39, 20.299], [5.032, 8.376, 24.548], [8.535, 3.125, 24.552], [5.032, 4.493, 23.08], [6.784, 5.612, 22.789], [8.533, 4.5, 23.082], [1.594, 9.538, 20.975], [10.354, 10.22, 19.205], [8.504, 4.468, 20.999], [1.535, 8.377, 24.549], [5.034, 9.747, 23.076], [7.471, 0.938, 17.485], [10.27, 8.666, 20.488], [1.535, 5.936, 24.606], [1.352, 2.486, 19.679], [6.778, 3.086, 22.601], [6.125, 7.092, 18.943], [9.218, 7.557, 15.034], [3.244, 9.637, 18.895], [10.229, 6.266, 16.426], [0.715, 4.77, 15.208], [1.256, 10.001, 16.407], [3.177, 8.033, 20.252], [5.075, 4.226, 20.869], [8.602, 4.997, 17.162], [7.039, 7.58, 14.057], [0.906, 7.116, 19.834], [5.681, 9.931, 14.504], [4.575, 7.847, 13.5], [3.22, 9.552, 15.559], [1.501, 3.956, 17.138], [5.152, 7.037, 16.426], [3.434, 3.229, 16.304], [5.157, 0.142, 19.116], [1.551, 8.121, 17.238], [3.289, 7.666, 16.102]]}, "structure_after_r2SCAN": {"cell_angstrom": [10.5, 10.5, 30.0], "elements": "O O Si O Si Si Si O O O O Si O O O O O O O Si O Si O Si O Si Si O O Si O Si O O O O O Si O O Si O Si Si O O Si O O O O Si Si O O O Si O Si O O O O O O O O Si O Si Si O Hf O O Hf O Hf O O Hf O Hf O O O O O Hf Hf O O Hf O O O O Hf O O Hf O O O O O O O Hf Hf O O O O Hf O Hf O Hf Hf O O Hf Hf Hf O O Hf O O Hf O Hf O O O O Hf O Hf O O O O Yb O O Yb Yb Yb O Mg O O O O O O O Yb Yb O Mg", "tags": "0111000110110110100101010110110110111100010001011111101100011000100111012211111112222121122112112121121111221221212222211222112122222111221121211111111111111111111", "positions_angstrom": [[1.367, 3.552, 9.42], [0.982, 5.082, 11.468], [6.946, 4.773, 9.901], [5.558, 9.73, 17.002], [2.68, 0.043, 7.625], [1.785, 3.06, 7.924], [7.221, 2.867, 6.309], [7.966, 4.476, 14.869], [8.751, 9.108, 11.279], [1.906, 1.447, 7.857], [6.34, 9.235, 11.972], [3.349, 8.06, 12.6], [5.672, 4.278, 9.012], [1.409, 1.007, 14.149], [5.159, 5.024, 13.481], [3.459, 10.0, 8.971], [2.637, 6.126, 15.996], [0.466, 3.497, 6.998], [2.461, 7.602, 8.95], [1.373, 2.541, 13.584], [6.526, 1.433, 5.907], [0.898, 6.385, 12.407], [8.234, 2.994, 7.661], [7.413, 9.947, 10.979], [9.153, 5.465, 6.931], [5.027, 4.441, 11.969], [8.478, 0.625, 16.3], [6.089, 9.77, 7.141], [7.439, 1.002, 11.314], [6.073, 8.72, 13.491], [8.081, 5.749, 9.249], [10.333, 9.08, 11.152], [1.663, 2.622, 11.984], [5.876, 3.805, 6.522], [0.431, 9.198, 14.671], [0.282, 7.612, 11.598], [6.078, 5.422, 11.134], [1.952, 3.88, 10.964], [10.291, 7.312, 8.244], [7.688, 7.738, 7.719], [4.943, 3.433, 7.832], [2.56, 9.39, 13.029], [8.811, 6.591, 8.052], [9.366, 3.856, 6.778], [3.839, 0.305, 6.477], [3.787, 8.279, 11.076], [5.399, 0.698, 6.874], [3.528, 4.319, 11.233], [8.156, 2.908, 12.934], [7.889, 6.674, 16.402], [10.514, 6.214, 13.745], [8.782, 3.1, 14.431], [7.25, 2.557, 11.688], [5.242, 8.067, 8.931], [7.746, 3.48, 10.446], [2.392, 3.4, 14.495], [3.756, 8.474, 9.503], [8.5, 3.417, 5.389], [6.584, 8.789, 8.309], [5.669, 2.928, 11.928], [10.409, 3.219, 13.937], [1.533, 9.385, 7.328], [3.312, 3.668, 7.622], [7.314, 9.8, 9.358], [2.431, 6.756, 12.817], [0.505, 9.265, 9.721], [5.182, 1.82, 8.064], [1.169, 10.036, 13.495], [8.43, 1.608, 15.03], [4.796, 10.444, 15.714], [1.046, 8.33, 8.507], [0.306, 10.247, 12.159], [8.96, 9.888, 23.025], [5.462, 0.823, 24.552], [1.976, 1.407, 17.516], [1.679, 6.341, 17.761], [4.086, 1.612, 20.0], [5.386, 5.526, 18.098], [8.873, 9.832, 20.894], [9.24, 7.292, 20.392], [2.31, 0.721, 19.451], [10.708, 5.755, 22.744], [1.956, 4.636, 23.029], [3.71, 0.5, 22.741], [3.708, 5.747, 22.734], [1.99, 4.844, 20.945], [10.71, 0.505, 22.733], [3.682, 6.601, 18.703], [0.455, 2.881, 17.93], [7.21, 7.223, 24.126], [1.958, 0.822, 24.554], [4.197, 3.929, 18.472], [6.926, 8.266, 17.178], [1.955, 3.264, 24.503], [8.338, 9.472, 16.042], [4.663, 1.497, 16.018], [5.455, 3.265, 24.507], [6.351, 5.702, 14.941], [3.708, 3.221, 22.547], [7.61, 9.412, 18.789], [7.38, 3.534, 20.239], [8.957, 6.075, 24.56], [9.926, 0.815, 17.063], [9.867, 3.598, 16.368], [10.543, 5.0, 18.672], [5.581, 9.335, 20.708], [10.708, 8.478, 22.546], [7.209, 8.476, 22.542], [7.386, 8.282, 20.426], [10.71, 7.225, 24.131], [5.459, 6.074, 24.548], [5.42, 4.582, 16.28], [10.71, 3.229, 22.546], [7.2, 4.582, 18.546], [3.71, 7.22, 24.122], [3.709, 8.473, 22.538], [10.711, 1.972, 24.127], [7.211, 0.504, 22.735], [7.21, 1.97, 24.131], [8.782, 0.735, 19.104], [9.35, 2.602, 19.214], [8.96, 0.822, 24.553], [1.959, 9.887, 23.024], [3.71, 1.97, 24.131], [10.619, 5.609, 20.488], [7.102, 1.562, 20.012], [8.959, 8.517, 24.499], [3.539, 3.514, 20.315], [5.458, 8.515, 24.496], [8.961, 3.264, 24.501], [5.459, 4.632, 23.028], [7.21, 5.751, 22.737], [8.96, 4.639, 23.031], [2.01, 9.699, 20.933], [10.788, 10.364, 19.186], [8.913, 4.631, 20.979], [1.961, 8.515, 24.497], [5.46, 9.886, 23.025], [7.484, 1.069, 17.503], [10.675, 8.824, 20.458], [1.961, 6.074, 24.555], [1.721, 2.619, 19.73], [7.204, 3.225, 22.55], [6.441, 7.204, 18.966], [9.394, 7.613, 15.058], [3.618, 9.831, 18.826], [10.448, 6.408, 16.498], [0.914, 4.885, 15.285], [1.37, 10.11, 16.52], [3.602, 8.236, 20.179], [5.5, 4.324, 20.817], [8.872, 5.121, 17.27], [7.156, 7.635, 14.068], [1.288, 7.25, 19.845], [5.775, 10.009, 14.448], [4.667, 7.872, 13.508], [3.356, 9.695, 15.632], [1.824, 4.156, 17.19], [5.404, 7.076, 16.43], [3.682, 3.305, 16.358], [5.577, 0.357, 18.981], [1.787, 8.277, 17.344], [3.55, 7.823, 16.245]]}, "run_times": ["melt and quench of 2 cells with the learned potential PET-MAD, 64 runs (163 atoms): 2,110 to 5,695 s each on 4 vCPUs (AMD EPYC, Intel Xeon).", "r²SCAN relaxation in VASP, 128 runs (163 atoms): 940 to 15,876 s each on 16 vCPUs (AMD EPYC, Intel Xeon).", "HSE06 single point in VASP, 4 runs (163 atoms): 1,570 to 2,206 s each on 16 vCPUs (AMD EPYC)."]}